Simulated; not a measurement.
{"material": "Pnma SrZrO₃(010) on Fm-3m Al(100)", "what": "A dielectric film's permittivity, and the inverse capacitance of its ideal interface, calculated in r²SCAN+rVV10", "check_against_measurements": "The interface capacitance from this method failed its check against measurements, so it is only an ideal, abrupt interface's and shouldn't be taken for a real device's. On six measured capacitors it did worse than guessing, being about 60 m²/F too low for two of amorphous Al₂O₃, for which sapphire stood in, and from 7 too low to 9 too high for the others. The permittivities were far better than guessing, but also missed the bars that were set beforehand: the static one through a few crystals with soft modes, and the electronic one narrowly.", "cell": {"method": "Both lattices are from r²SCAN+rVV10 in VASP, and the electrode is strained to fit the film. This is the pair's smallest fit, whose faces needn't be those that would grow. The learned potential PET-MAD, with D3's dispersion, relaxed 32 placings and chose the endings and how the two lie. r²SCAN+rVV10 in our DFT code then relaxed the stack to 0.01 eV/Å, within any symmetry that it nearly had, and with the electrode's last 3 Å held where that potential left it. The DFT runs have no spin. It wasn't searched for unstable modes, and nothing tests whether the two would react.", "film": {"bulk_lattice_lengths_A": [5.826, 8.203, 5.782], "atoms": 70, "thickness_between_outer_atoms_A": 27.0, "plane_at_the_interface_before_relaxing": "2 Zr and 2 O"}, "electrode": {"bulk_lattice_lengths_A": [3.978, 3.978, 3.978], "atoms": 20, "thickness_between_outer_atoms_A": 8.0, "plane_at_the_interface_before_relaxing": "4 Al", "strain_in_the_plane": "+3.6% and +2.8%"}, "shortest_distance_across": "1.84 Å, from the electrode's Al to the film's O"}, "definitions": "The permittivity is along the film's normal. For a film of thickness t, 1/C per area is t/(ε ε₀) plus this one interface's inverse capacitance, and a capacitor's other interface adds its own. t counts from where the film would begin if all its atoms had the density of its middle, and each Å by which that plane is moved into the film adds 11.29/ε m²/F. A negative value only means that the film acts thinner than t. The added oxide thickness is the same quantity in Å of SiO₂. The electrode's imperfect screening is included. A small part of that, the Fermi level's rise within its bands, was worked out from its levels outside the program. Here t counts from 1.00 Å above the electrode's highest atom. Our DFT code's own output counts t from the input's dielectric_boundary, midway between the two sides, and lacks that small part, so it prints another value.", "with_relaxed_ions": {"method": "r²SCAN+rVV10, on 5×5 k-points with 0.15 eV of Gaussian smearing. A charged sheet over the film draws in 3×10¹² holes per cm², and the values come from a straight line through the potential's change in the film. The ions relax in its field, at 0 K, with the film free along its normal and in shear but clamped in its plane. Constant forces cancel those that the first relaxation left. Electrons were tried first, with frozen ions, and gave no value.", "program": "Our DFT code (PAW, 500 eV)", "known_error": "The permittivity was a median of 4% from measurements at room temperature, on 39 crystals, but four of the five measured above 30 came out 18 to 110% too high. The inverse capacitance failed its check, and in trials on about 40 stacks a thicker film, a tighter relaxation or an electrode's finer k-mesh moved it by up to 0.8 m²/F, but for one that then fell into another structure.", "warnings": ["Some of these results are doubtful; see the notes after them."], "errors_from_the_lines_bend_and_any_leak_alone": {"permittivity": 0.4, "inverse_capacitance_m2_per_F": 0.06}, "static_permittivity": 34.6, "inverse_interface_capacitance_m2_per_F": -1.5, "added_oxide_thickness_A": -0.5, "notes_on_the_results": {"warnings": ["The gate stack's results may be far off because 1.4% of the carriers leaked into the film. Try fewer carriers or a smaller smearing width. If the film atoms closest to the channel are conducting, move dielectric_boundary past them.", "The gate stack's results may be inaccurate because the permittivity varies by 1.2% near the middle of the film. Use a thicker film of one material.", "So high a permittivity rests on a soft mode, and is very sensitive to the lattice and the temperature."]}}, "with_frozen_ions": {"method": "r²SCAN+rVV10, on 5×5 k-points with 0.15 eV of Gaussian smearing. A charged sheet over the film draws in 3×10¹² holes per cm², and the values come from a straight line through the potential's change in the film. The ions are frozen. Electrons were tried first, with frozen ions, and gave no value.", "program": "Our DFT code (PAW, 500 eV)", "known_error": "The permittivity was 5% too high on average, against 36 measured crystals. This inverse capacitance wasn't compared with measurements. A k-mesh twice as fine moved it by up to 0.3 m²/F on ten electrodes. VASP repeated it within 0.5 on five of the six stacks that had a value in both codes.", "errors_from_the_lines_bend_and_any_leak_alone": {"permittivity": 0.01, "inverse_capacitance_m2_per_F": 0.09}, "electronic_permittivity": 4.31, "inverse_interface_capacitance_m2_per_F": -2.4, "added_oxide_thickness_A": -0.8}, "bulk_crystal": {"method": "The dielectric response of the film's bulk crystal in r²SCAN+rVV10, along the film's normal, at 0 K and in a fixed cell", "program": "our DFT code", "known_error": "Against measurements, the electronic value was 5% too high on average (41 crystals). The static one was a median of 5% off (43), but up to 60% too high where a mode is soft, and over three times too high in rutile.", "pressure_at_this_lattice_GPa": -0.5, "static_permittivity": 36.0, "electronic_permittivity": 4.25}, "structure": {"about": "As relaxed above. The first 70 atoms are the film's.", "cell_in_the_plane_A": [[5.782, 0.0], [0.0, 5.826]], "symbols": "Sr Sr O O O O Zr Zr O O Sr Sr O O O O Zr Zr O O Sr Sr O O O O Zr Zr O O Sr Sr O O O O Zr Zr O O Sr Sr O O O O Zr Zr O O Sr Sr O O O O Zr Zr O O Sr Sr O O O O Zr Zr O O Al Al Al Al Al Al Al Al Al Al Al Al Al Al Al Al Al Al Al Al", "positions_A": "3.01 0.21 42.68; 5.67 3.12 42.68; 3.27 2.71 42.84; 5.41 5.62 42.84; 1.16 1.72 41.08; 1.74 4.63 41.08; 0.02 -0.01 40.84; 2.88 2.90 40.84; 4.62 4.06 40.54; 4.06 1.14 40.54; 2.92 5.61 38.73; 5.76 2.70 38.73; 2.48 2.99 38.75; 0.41 0.07 38.75; 4.12 1.21 37.01; 4.55 4.12 37.01; 2.89 2.88 36.70; 0.00 -0.04 36.70; 1.66 4.55 36.39; 1.23 1.64 36.39; 2.86 0.14 34.65; 0.04 3.06 34.65; 3.32 2.77 34.65; 5.35 5.68 34.65; 1.24 1.63 32.93; 1.66 4.54 32.93; 0.00 -0.03 32.61; 2.89 2.88 32.61; 4.55 4.13 32.28; 4.13 1.21 32.28; 2.93 5.61 30.56; 5.75 2.70 30.56; 2.46 2.99 30.56; 0.44 0.07 30.56; 4.13 1.21 28.84; 4.55 4.13 28.84; 2.89 2.88 28.51; 0.00 -0.04 28.51; 1.66 4.54 28.19; 1.24 1.63 28.19; 2.85 0.14 26.47; 0.04 3.06 26.47; 3.33 2.77 26.47; 5.35 5.68 26.47; 1.24 1.63 24.74; 1.66 4.55 24.74; 0.00 -0.04 24.42; 2.89 2.88 24.42; 4.55 4.12 24.10; 4.12 1.21 24.10; 2.92 5.61 22.38; 5.75 2.70 22.38; 2.47 2.98 22.37; 0.42 0.07 22.37; 4.14 1.22 20.65; 4.54 4.13 20.65; 2.89 2.87 20.33; 0.00 5.78 20.33; 1.64 4.53 20.04; 1.25 1.61 20.04; 2.88 0.09 18.34; 0.01 3.01 18.34; 3.36 2.81 18.27; 5.31 5.72 18.27; 1.39 1.49 16.89; 1.51 4.40 16.89; 0.13 -0.01 16.28; 2.77 2.91 16.28; 4.38 4.30 15.85; 4.30 1.39 15.85; 1.45 4.33 6.00; 2.89 2.87 7.98; 1.45 4.33 9.96; 2.91 2.88 11.92; 1.46 4.34 13.75; 4.34 4.33 6.00; 0.00 2.87 7.98; 4.34 4.33 9.95; 5.75 2.88 11.94; 4.36 4.32 14.00; 1.45 1.42 6.00; 2.89 5.79 7.98; 1.45 1.42 9.96; 2.92 5.79 11.94; 1.44 1.43 13.75; 4.34 1.42 6.00; 0.00 5.79 7.98; 4.34 1.42 9.95; 5.77 5.79 11.92; 4.32 1.41 14.00"}, "run_times": ["structure search with the learned potential PET-MAD and D3 (90 atoms): 121 s on 16 vCPUs (Intel Xeon).", "r²SCAN+rVV10 relaxation of the stack in our DFT code (90 atoms): 227 s on 16 vCPUs (AMD EPYC).", "r²SCAN+rVV10 gating of the stack in our DFT code, with no result: 455 s on 16 vCPUs (AMD EPYC).", "r²SCAN+rVV10 gating of the stack with frozen ions in our DFT code (90 atoms): 306 s on 16 vCPUs (AMD EPYC).", "r²SCAN+rVV10 gating of the stack with relaxed ions in our DFT code (90 atoms): 1,497 s on 16 vCPUs (Intel Xeon).", "r²SCAN+rVV10 dielectric response of the bulk crystal in our DFT code (20 atoms): 129 s on 16 vCPUs (AMD EPYC)."]}